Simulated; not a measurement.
{"subject": "Diffusion of one Mo adatom on W(110) under 3% of biaxial tension", "series": ["Adatoms on W(110) under 3% of biaxial tension, in which the adatom changes", "Mo adatoms on W(110), under strain, in which the biaxial strain changes"], "substrate": "The cell has W₆₄ and one adatom, in 11.28 × 11.28 Å at 109°, and is 22.2 Å high. It was cut from the bcc crystal (a = 3.162 Å in r²SCAN+rVV10), with close-packed rows along x, and its lowest 32 atoms are held. The clean slab was relaxed in each semilocal method, also from one random shake, which found nothing lower by over 0.02 eV. No other reconstruction was tried, whatever the real face does.", "method": {"r²SCAN+rVV10": "Plane-wave PAW in the DFT code, with a cutoff of 450 eV (the middle of a smooth one), 3 × 3 k-points centred on Γ, Gaussian smearing of 0.15 eV extrapolated to zero, and a dipole correction. Sites and saddles were run without spin, unless a test of each found a lower magnetic state. Each site and saddle is converged to 0.03 eV/Å on DFT's own forces, and each saddle's DFT curvature along its path is negative or nearly zero, unless a doubt says otherwise. Forces had an SCF tolerance of 1e-6 eV an atom, which is looser than the default. Each energy had the default, and the program's search for lower electronic states.", "PBEsol": "Converged in the same way at its own lattice constant (-0.2%), with a cutoff of 420 eV. Its points began at r²SCAN+rVV10's, and it had no search of its own for other sites or paths.", "RPBE": "Converged in the same way at its own lattice constant (+1.1%), with a cutoff of 420 eV. Its points began at r²SCAN+rVV10's, and it had no search of its own for other sites or paths.", "search": "The learned potential PET-MAD-S v1.6.0 and then PET-OMat-S v1.0.0, corrected to this case's 9 r²SCAN+rVV10 points, proposed the structures. From 6 unlike places it found 1 site and traced 2 paths between sites, and 1 exchange with one surface atom, of which DFT followed the lowest if it came within about 0.6 eV of the hops. Every energy here is DFT's, but which sites a saddle joins, and the stability of each point in other directions, rest on that corrected potential. An exchange that DFT didn't follow can still end far below the adatom's lowest site.", "left_out": "The energies have no zero-point or thermal part, and no spin–orbit coupling. The cell is neutral, and the surface has no defects but those named."}, "known_errors": ["No measurement on a strained, capped, alloyed or partly covered metal was compared. Against 87 measured barriers on flat faces, mostly of metals, r²SCAN+rVV10's median error is 26% (0.08 eV), more often too high than too low, which misses our mark of 20%. Between cases that share an adatom or a substrate and differ by over 0.1 eV, it has the right order in 169 of 186 pairs, with a mean error of 47% of the mean difference. The measurements have errors too, and those of different laboratories sometimes differ severalfold. On the 67 that all three have, the median errors are 25% in r²SCAN+rVV10, 26% in PBEsol and 19% in RPBE.", "Against 26 measured adsorption energies of metal atoms, nearly all on metals, r²SCAN+rVV10's median error is 26% (0.53 eV; always guessing the measured median gives 15%), and it binds too strongly in 21. That misses our mark of 10%.", "A harder search from other starts, begun on another potential, was made for 24 random cases of this sort. It changed none of 31 barriers by over 0.03 eV, and 2 more had a value in only one of the searches. Rearranged structures are only met by chance, and it met one over 0.1 eV below the usual search's lowest in 1 of those cases. In one its lowest site was 1.6 eV (20%) higher.", "In 15 random cases on flat metals, two more layers with a finer k-mesh and more vacuum changed barriers by a mean of 0.01 eV (2% of their mean size) and at most 0.03 eV, and adsorption energies by a mean of 0.04 eV (1% or less of their mean size) and at most 0.14 eV. In 1 case the larger cell gave no barrier. In one more the two cells' lowest sites were unlike structures, 2.8 eV apart.", "In 11 random cases on flat metals, a wider cell changed barriers by a mean of 0.01 eV (3% of their mean size) and at most 0.07 eV, and adsorption energies by a mean of 0.04 eV (1% of their mean size) and at most 0.11 eV. In one more the two cells' lowest sites were unlike structures, 1.1 eV apart."], "meanings": "An adsorption energy is from the clean slab and the free atom, and is negative where the atom binds. A barrier for hopping is the highest saddle on the lowest route that was found from the adatom's lowest site to a copy of it, less that site's energy. A structure counts as rearranged, and not as a site, if an atom of the slab has left its place, or if the adatom lies over 2 Å below where it would touch the slab from above (by covalent radii).", "energies_eV": {"barrier for hopping, in the easiest direction": {"r²SCAN+rVV10": 0.852, "PBEsol": 0.861, "RPBE": 0.816}, "adsorption energy": {"r²SCAN+rVV10": -5.46, "PBEsol": -6.453, "RPBE": -5.263}}, "agreement_between_methods": ["The barrier for hopping spans 0.045 eV among these 3 methods, or 5% of their mean size.", "The adsorption energy spans 1.190 eV among these 3 methods, or 21% of their mean size.", "They agree on the sign of each energy that more than one of them gives."], "rates_per_second": {"about": "At 25, 100, 250 and 400 °C, for crossing one copy of that saddle from the site that its barrier counts from, by transition-state theory with no tunnelling or recrossing. Every method takes r²SCAN+rVV10's prefactors, which treat the adatom alone, on a held slab, as a quantum harmonic oscillator. The prefactors haven't been checked against measurements, and an error of 0.1 eV in a barrier changes a rate 49-fold at 25 °C and 5.6-fold at 400 °C.", "hopping, in the easiest direction": {"prefactor": "1.9e12, 1.9e12, 1.9e12, 1.9e12 (from vibrations of 1.8, 4.7 and 7.4 THz at the site, and 4.3 and 7.5 THz across the saddle)", "r²SCAN+rVV10": "7.5e-3, 5.9e0, 1.2e4, 7.9e5", "PBEsol": "5.3e-3, 4.4e0, 9.6e3, 6.7e5", "RPBE": "3.0e-2, 1.8e1, 2.6e4, 1.5e6", "fastest_over_slowest": "5.8, 4.1, 2.7, 2.2"}}, "routes_in_r²SCAN+rVV10": {"barrier for hopping, in the easiest direction": "Routes of this height span the whole plane. On the corrected potential one of them has 1 move, of 2.8 Å, and advances by (-0.9, 2.7) Å."}, "sites_and_saddles_in_r²SCAN+rVV10": {"lowest site": {"place": "a long bridge (the lattice's own site)", "nearest_neighbours_A": "2 W at 2.44, 1 W at 2.80, 1 W at 2.83", "height_over_the_clean_slab's_outermost_atom_A": 1.79, "most_displaced_atom_of_the_slab": "W, by 0.11 Å", "adatom's_Bader_charge_e": -0.13, "adatom's_Hirshfeld_moment_muB": 0.0, "change_in_the_work_function_eV": -0.46, "atoms_around_the_adatom_A": "Mo 0.00 0.00 0.00; W -0.97 -1.35 -1.79; W 0.94 1.37 -1.79; W 1.82 -1.29 -1.69; W -1.85 1.31 -1.70; W -0.01 0.01 -3.92"}, "saddle of the hop": {"energy_over_the_lowest_site_eV": 0.852, "place": "a short bridge", "nearest_neighbours_A": "2 W at 2.38", "height_over_the_clean_slab's_outermost_atom_A": 1.85, "most_displaced_atom_of_the_slab": "W, by 0.10 Å", "adatom's_Bader_charge_e": -0.05, "adatom's_Hirshfeld_moment_muB": 0.0, "change_in_the_work_function_eV": -0.42, "adatom's_rough_share_of_the_motion_along_the_path": 0.94, "atoms_around_the_adatom_A": "Mo 0.00 0.00 0.00; W 1.49 0.02 -1.86; W -1.49 -0.02 -1.86; W -0.46 -2.58 -1.78; W 0.46 2.59 -1.78; W 2.36 -2.65 -1.82; W -2.36 2.65 -1.82"}}, "clean_surface": {"work_function_eV": {"r²SCAN+rVV10": 4.85, "PBEsol": 4.8, "RPBE": 4.55}, "top_layer's_d_band_centre_from_the_Fermi_level_eV": {"r²SCAN+rVV10": {"W": 0.07}}}, "free_atom": {"moment_muB": {"r²SCAN+rVV10": 6.0, "PBEsol": 6.0, "RPBE": 6.0}}, "run_times": ["r²SCAN+rVV10 relaxation of a bulk metal in the DFT code (1 atoms): 9 s on 8 vCPUs (AMD EPYC).", "r²SCAN+rVV10 relaxation of a clean slab (64 atoms): 387 s on 16 vCPUs (AMD EPYC).", "search for sites and paths on the learned potential PET-MAD-S v1.6.0 (65 atoms): 105 s on 8 vCPUs (Intel Xeon).", "r²SCAN+rVV10 single points that steer the search in the DFT code, 2 runs (65 atoms): 75 to 520 s each on 16 vCPUs (AMD EPYC, Intel Xeon).", "search for sites and paths on the learned potential PET-OMat-S v1.0.0, corrected to the DFT points so far, 3 runs (65 atoms): 63 to 140 s each on 8 vCPUs (Intel Xeon).", "r²SCAN+rVV10 points that settle a minimum, and its search for lower states, in the DFT code (65 atoms): 519 s on 16 vCPUs (AMD EPYC).", "r²SCAN+rVV10 points that settle a saddle, and its search for lower states, in the DFT code (65 atoms): 920 s on 16 vCPUs (Intel Xeon).", "r²SCAN+rVV10 single point of a clean slab, with the search for lower states, in the DFT code (64 atoms): 811 s on 16 vCPUs (Intel Xeon).", "r²SCAN+rVV10 states of a free atom in the DFT code (1 atoms): 25 s on 8 vCPUs (AMD EPYC).", "r²SCAN+rVV10 single points for the adatom's vibrations in the DFT code, 2 runs (65 atoms): 215 to 222 s each on 16 vCPUs (AMD EPYC).", "PBEsol relaxation of a bulk metal in the DFT code (1 atoms): 8 s on 8 vCPUs (AMD EPYC).", "PBEsol relaxation of a clean slab, 2 runs (64 atoms): 20 to 214 s each on 16 vCPUs (AMD EPYC).", "PBEsol single point of a clean slab, with the search for lower states, in the DFT code (64 atoms): 203 s on 16 vCPUs (AMD EPYC).", "PBEsol states of a free atom in the DFT code (1 atoms): 10 s on 8 vCPUs (AMD EPYC).", "PBEsol points that settle a minimum, and its search for lower states, in the DFT code (65 atoms): 631 s on 16 vCPUs (Intel Xeon).", "PBEsol points that settle a saddle, and its search for lower states, in the DFT code (65 atoms): 344 s on 16 vCPUs (Intel Xeon).", "RPBE relaxation of a bulk metal in the DFT code (1 atoms): 7 s on 8 vCPUs (AMD EPYC).", "RPBE relaxation of a clean slab, 2 runs (64 atoms): 21 to 214 s each on 16 vCPUs (AMD EPYC).", "RPBE single point of a clean slab, with the search for lower states, in the DFT code (64 atoms): 213 s on 16 vCPUs (AMD EPYC).", "RPBE states of a free atom in the DFT code (1 atoms): 9 s on 8 vCPUs (AMD EPYC).", "RPBE points that settle a minimum, and its search for lower states, in the DFT code (65 atoms): 646 s on 16 vCPUs (Intel Xeon).", "RPBE points that settle a saddle, and its search for lower states, in the DFT code (65 atoms): 320 s on 16 vCPUs (AMD EPYC)."]}